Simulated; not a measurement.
{"material": "amorphous Sc₀.₉Lu₀.₁O₁.₅ on monolayer WS₂", "family": "amorphous insulators on monolayer channels", "design": {"channel": "WS2", "host": "Sc", "guest": "Lu", "share": 0.1, "nitrogen": 0}, "what": "one periodic stack of amorphous Sc₀.₉Lu₀.₁O₁.₅ and monolayer WS₂, with two interfaces", "formula": "Lu5Sc43W12H8O76S24", "method": "A stack is periodic, with one perfect trigonal prismatic sheet of 12 formula units between the two faces of a film of the insulator. The film was melted and quenched alone by the learned potential PET-MAD, with every mass set to 25 u, and four hydrogens on each face, which extra anions balance (two H₂O in an oxide). Restraints kept it within 21 Å, the anions apart, and each hydrogen on an anion near its face. That potential, with D3's dispersion, laid the sheet on the film and set the stack's height. Then r²SCAN+rVV10 relaxed its atoms for up to about eight steps at Γ, and r²SCAN at one other k-point lined up the sheet and the film's middle by the potentials at their atoms. The insulator's edges are medians over 6 cells of the glass alone, which PET-MAD quenched and r²SCAN relaxed. They are from PBE0 with 1/ε∞ of exact exchange, in one snapshot of PET-MAD's zero-point and 300 K vibrations. The sheet is cut from the 2H crystal, as r²SCAN+rVV10 relaxes that. Its edges are the free sheet's in HSE06, each moved as spin–orbit coupling moves r²SCAN's. The code is our DFT code, but for the crystal, the spin–orbit shifts and the glass's ε∞, which are VASP's.", "check_against_measurements": {"summary": "This method failed its check, against 20 barriers for holes by photoemission on MoS₂ and WS₂ of one or more layers. A change of insulator was 1.31 eV off (root mean square), where 0.5 was allowed and predicting no change gives 1.28. The values were 1.0 eV off, and the worst, one each of TiO₂ and ZnO, 2.5 eV. Three changes of channel on silica were 0.95 eV off, against 0.57. Six conduction edges by internal photoemission were from 0.4 eV too low to 1.4 eV too high. These figures are from before hydrogen was tethered to the anions in the melt. The channel's gap, which the barrier for electrons subtracts, is unchecked, as are the density, the permittivity and the bonds.", "properties": {}}, "caveats": ["The barriers rest on the dipoles of the film's faces, which the potential and the assumed amount of hydrogen set, and the standard errors leave that out. The potential feels no long-range field, and nothing keeps a film unpolarised. So a stack's barriers are for the film's middle, between faces whose own can differ by 2 eV. An insulator that is grown on a sheet may meet it quite differently, and its screening of the sheet's gap isn't included.", "A stack has a gap if r²SCAN gives it over 0.3 eV at its one k-point. The others are averaged in, and the mean is unsound if they are the majority.", "By our own rule, a cell is partly crystallised if its cations' strongest Bragg peak is over half a perfect crystal's. Glassy ones have 0.15 to 0.4 of it, and some lie between.", "The hybrid's gaps of these glasses can miss those of real films by about 2 eV either way. Silica's is 9.9 eV against a measured 8.9 (Afanas'ev and Stesmans, 2000).", "The quick quench leaves defects in some films, such as molecules of water, or silicon with under four anions."], "this_stack": {"electron_barrier_ev": 2.539, "hole_barrier_ev": 1.265, "r2scan_gap_at_one_k_point_ev": 2.273}, "mean_of_all_stacks": {"electron_barrier_ev": 2.48, "hole_barrier_ev": 1.322, "percent_with_a_gap": 93.75}, "partly_crystallised": false, "strongest_bragg_peak_of_the_cations": 0.306, "closest_pair_across_without_hydrogen": {"atoms": "S–O", "angstrom": 2.86}, "hydrogens_on_no_anion": 0, "oxygens_with_two_or_more_hydrogens": 0, "quench_ps": 14.1, "structure_from_learned_potential": {"lattice_angstrom": [[10.97, 0.0, 0.0], [-5.485, 9.5, 0.0], [0.0, 0.0, 23.001]], "sites_fractional": [["W", 0.1817, 0.6557, 0.0601], ["S", 0.8482, 0.3206, 0.9928], ["S", 0.8505, 0.3227, 0.1293], ["W", 0.3501, 0.9884, 0.0617], ["S", 0.0154, 0.6543, 0.9919], ["S", 0.0155, 0.6548, 0.1283], ["W", 0.1814, 0.1555, 0.0615], ["S", 0.8476, 0.8208, 0.9926], ["S", 0.848, 0.818, 0.1276], ["W", 0.3499, 0.4872, 0.0592], ["S", 0.0129, 0.1525, 0.994], ["S", 0.0146, 0.1543, 0.1295], ["W", 0.5155, 0.8211, 0.0608], ["S", 0.1815, 0.4868, 0.9923], ["S", 0.1842, 0.4891, 0.1256], ["W", 0.5158, 0.3208, 0.061], ["S", 0.1828, 0.9888, 0.9944], ["S", 0.1803, 0.9871, 0.1285], ["W", 0.6819, 0.653, 0.0594], ["S", 0.3489, 0.3188, 0.9925], ["S", 0.3488, 0.3226, 0.1285], ["W", 0.8474, 0.9863, 0.0616], ["S", 0.5156, 0.6556, 0.9915], ["S", 0.5161, 0.6526, 0.1266], ["W", 0.6829, 0.1545, 0.0621], ["S", 0.3497, 0.8231, 0.9932], ["S", 0.349, 0.8209, 0.129], ["W", 0.8492, 0.4877, 0.0605], ["S", 0.5174, 0.1541, 0.9944], ["S", 0.5154, 0.1552, 0.1298], ["W", 0.014, 0.8191, 0.06], ["S", 0.6814, 0.4856, 0.9918], ["S", 0.6823, 0.4888, 0.1284], ["W", 0.0141, 0.3202, 0.0606], ["S", 0.6823, 0.9883, 0.9935], ["S", 0.6808, 0.986, 0.13], ["Sc", 0.8326, 0.4788, 0.5975], ["Sc", 0.6418, 0.6284, 0.6376], ["O", 0.4618, 0.5792, 0.3468], ["Lu", 0.1223, 0.693, 0.6856], ["Sc", 0.8131, 0.5638, 0.7469], ["O", 0.1575, 0.0309, 0.4468], ["Sc", 0.9616, 0.363, 0.3058], ["Sc", 0.498, 0.2926, 0.8217], ["O", 0.2834, 0.8248, 0.753], ["Sc", 0.092, 0.8556, 0.4983], ["O", 0.2307, 0.462, 0.7125], ["Sc", 0.9729, 0.8361, 0.6177], ["Sc", 0.1901, 0.9995, 0.724], ["Lu", 0.2159, 0.8412, 0.3631], ["O", 0.1792, 0.8849, 0.8533], ["Sc", 0.6555, 0.8713, 0.5698], ["O", 0.7692, 0.5765, 0.4192], ["O", 0.4256, 0.1406, 0.7627], ["O", 0.8549, 0.6326, 0.6618], ["O", 0.1795, 0.8889, 0.6456], ["O", 0.5952, 0.1888, 0.4622], ["O", 0.827, 0.8948, 0.3557], ["O", 0.5079, 0.6619, 0.5833], ["Sc", 0.3641, 0.9529, 0.6007], ["Sc", 0.3049, 0.5946, 0.2972], ["O", 0.9869, 0.5117, 0.7517], ["O", 0.8804, 0.48, 0.2765], ["O", 0.0946, 0.5078, 0.8621], ["O", 0.516, 0.6909, 0.7003], ["O", 0.0321, 0.455, 0.4807], ["O", 0.0773, 0.9949, 0.5582], ["Sc", 0.226, 0.2915, 0.7571], ["O", 0.818, 0.3188, 0.3818], ["O", 0.6847, 0.9481, 0.6501], ["O", 0.4741, 0.7125, 0.2419], ["Sc", 0.8997, 0.7707, 0.3832], ["O", 0.8281, 0.1995, 0.856], ["O", 0.5883, 0.8556, 0.3326], ["Sc", 0.765, 0.6489, 0.508], ["Sc", 0.1312, 0.7003, 0.8208], ["O", 0.2129, 0.2552, 0.3653], ["O", 0.3426, 0.785, 0.4261], ["O", 0.126, 0.4872, 0.3561], ["O", 0.5732, 0.0045, 0.7784], ["Sc", 0.1913, 0.0642, 0.8775], ["Sc", 0.043, 0.3662, 0.5638], ["O", 0.5875, 0.6389, 0.47], ["Sc", 0.6234, 0.1839, 0.7334], ["O", 0.7258, 0.6143, 0.3157], ["Sc", 0.325, 0.1841, 0.4107], ["O", 0.3134, 0.5429, 0.4551], ["O", 0.0166, 0.4946, 0.632], ["O", 0.3046, 0.7819, 0.2962], ["O", 0.0315, 0.2434, 0.6341], ["O", 0.8043, 0.2025, 0.6996], ["O", 0.6705, 0.3126, 0.65], ["Sc", 0.1625, 0.1776, 0.609], ["O", 0.0562, 0.7085, 0.4275], ["O", 0.1616, 0.2515, 0.8719], ["O", 0.3484, 0.7684, 0.8524], ["O", 0.7721, 0.4564, 0.5091], ["O", 0.7791, 0.7799, 0.585], ["O", 0.2799, 0.2027, 0.6867], ["O", 0.9787, 0.9625, 0.8849], ["O", 0.1279, 0.2617, 0.5167], ["O", 0.44, 0.3508, 0.4678], ["Sc", 0.3994, 0.4938, 0.5235], ["Sc", 0.9201, 0.818, 0.8208], ["O", 0.2738, 0.8556, 0.5221], ["O", 0.927, 0.159, 0.3057], ["O", 0.0223, 0.9978, 0.6734], ["Sc", 0.6953, 0.1413, 0.6204], ["O", 0.6178, 0.4793, 0.5801], ["Sc", 0.7645, 0.1448, 0.4867], ["Sc", 0.3948, 0.9682, 0.8227], ["Sc", 0.452, 0.9741, 0.468], ["O", 0.0603, 0.8837, 0.3259], ["Sc", 0.4825, 0.8639, 0.7089], ["Lu", 0.1218, 0.3529, 0.4248], ["O", 0.4054, 0.4055, 0.805], ["O", 0.0205, 0.7798, 0.752], ["O", 0.3294, 0.7569, 0.6458], ["O", 0.9163, 0.1511, 0.4318], ["Sc", 0.9896, 0.0516, 0.4886], ["Sc", 0.5613, 0.3071, 0.5192], ["O", 0.583, 0.4823, 0.7055], ["O", 0.4081, 0.1376, 0.8759], ["Sc", 0.8922, 0.4896, 0.4356], ["Sc", 0.4992, 0.9022, 0.268], ["Sc", 0.5363, 0.5854, 0.7653], ["Sc", 0.3359, 0.5736, 0.6396], ["Sc", 0.6012, 0.2057, 0.3676], ["O", 0.7273, 0.6571, 0.7937], ["Sc", 0.4755, 0.3119, 0.6445], ["O", 0.2378, 0.5447, 0.5605], ["Sc", 0.0138, 0.3665, 0.7013], ["O", 0.8236, 0.2789, 0.5603], ["O", 0.9631, 0.6938, 0.5532], ["Sc", 0.5705, 0.499, 0.3898], ["Sc", 0.9567, 0.1101, 0.8381], ["Sc", 0.2139, 0.6443, 0.4891], ["O", 0.3461, 0.3841, 0.6043], ["O", 0.5041, 0.0394, 0.6675], ["O", 0.6251, 0.0944, 0.3068], ["O", 0.5041, 0.3126, 0.3565], ["O", 0.6989, 0.3549, 0.7917], ["O", 0.825, 0.034, 0.5356], ["O", 0.3876, 0.0395, 0.3913], ["O", 0.5587, 0.9963, 0.5514], ["Sc", 0.9644, 0.9948, 0.2903], ["Sc", 0.6513, 0.7406, 0.284], ["Lu", 0.5053, 0.7379, 0.4141], ["O", 0.0183, 0.2293, 0.7621], ["O", 0.8445, 0.9436, 0.7866], ["O", 0.4215, 0.1648, 0.5775], ["Lu", 0.871, 0.0432, 0.7061], ["O", 0.811, 0.883, 0.24], ["Sc", 0.8934, 0.4151, 0.8334], ["O", 0.8976, 0.8337, 0.4673], ["O", 0.6275, 0.9687, 0.4376], ["O", 0.9177, 0.6063, 0.843], ["O", 0.1501, 0.0881, 0.7923], ["Sc", 0.7641, 0.0449, 0.3602], ["O", 0.1485, 0.4321, 0.2524], ["H", 0.2652, 0.3157, 0.3335], ["H", 0.7672, 0.56, 0.2995], ["H", 0.153, 0.42, 0.211], ["H", 0.9129, 0.5323, 0.2407], ["H", 0.165, 0.4809, 0.8574], ["H", 0.3556, 0.75, 0.8929], ["H", 0.1805, 0.3155, 0.9037], ["H", 0.7359, 0.1293, 0.8417]]}, "structure_after_r2scan": {"lattice_angstrom": [[10.97, 0.0, 0.0], [-5.485, 9.5, 0.0], [0.0, 0.0, 23.001]], "sites_fractional": [["W", 0.2778, 0.6676, 0.0651], ["S", 0.9452, 0.3339, 0.9957], ["S", 0.9423, 0.3322, 0.1316], ["W", 0.4449, 0.0025, 0.0639], ["S", 0.1118, 0.6685, 0.9966], ["S", 0.1105, 0.6655, 0.1337], ["W", 0.2786, 0.1674, 0.0659], ["S", 0.9442, 0.8322, 0.9976], ["S", 0.9444, 0.833, 0.1345], ["W", 0.4457, 0.5011, 0.0648], ["S", 0.1107, 0.1639, 0.9981], ["S", 0.1106, 0.1671, 0.1338], ["W", 0.6126, 0.8347, 0.0654], ["S", 0.279, 0.5016, 0.9963], ["S", 0.2796, 0.5012, 0.1321], ["W", 0.6116, 0.3341, 0.0644], ["S", 0.275, 0.9995, 0.9972], ["S", 0.279, 0.0006, 0.1337], ["W", 0.7784, 0.6669, 0.0656], ["S", 0.4442, 0.334, 0.9967], ["S", 0.4462, 0.3349, 0.1334], ["W", 0.9433, 0.9985, 0.0658], ["S", 0.6128, 0.6682, 0.9969], ["S", 0.6119, 0.6672, 0.1335], ["W", 0.7772, 0.1663, 0.0633], ["S", 0.4457, 0.8344, 0.9972], ["S", 0.4454, 0.8381, 0.1326], ["W", 0.9449, 0.5007, 0.0643], ["S", 0.6111, 0.1681, 0.9952], ["S", 0.6119, 0.1674, 0.1324], ["W", 0.1104, 0.8329, 0.0659], ["S", 0.7782, 0.5011, 0.9963], ["S", 0.7783, 0.4996, 0.133], ["W", 0.1116, 0.334, 0.0644], ["S", 0.7786, 0.999, 0.9962], ["S", 0.7777, 0.0026, 0.1331], ["Sc", 0.8064, 0.4769, 0.5959], ["Sc", 0.6159, 0.6261, 0.6357], ["O", 0.4304, 0.5672, 0.3452], ["Lu", 0.0996, 0.6917, 0.6862], ["Sc", 0.7858, 0.5623, 0.744], ["O", 0.1311, 0.0274, 0.4459], ["Sc", 0.9347, 0.354, 0.3055], ["Sc", 0.4715, 0.2922, 0.8186], ["O", 0.2597, 0.814, 0.7544], ["Sc", 0.0666, 0.8524, 0.497], ["O", 0.2008, 0.4624, 0.7105], ["Sc", 0.9461, 0.8325, 0.6165], ["Sc", 0.1593, 0.9997, 0.7225], ["Lu", 0.1912, 0.8299, 0.3613], ["O", 0.1472, 0.8898, 0.8488], ["Sc", 0.6288, 0.869, 0.5686], ["O", 0.7435, 0.5713, 0.4175], ["O", 0.3976, 0.1378, 0.7609], ["O", 0.8256, 0.6309, 0.6595], ["O", 0.1535, 0.8866, 0.6459], ["O", 0.566, 0.1827, 0.4606], ["O", 0.8068, 0.8906, 0.3532], ["O", 0.4818, 0.6596, 0.5812], ["Sc", 0.3365, 0.9491, 0.5999], ["Sc", 0.2779, 0.5799, 0.2935], ["O", 0.9579, 0.5104, 0.7513], ["O", 0.8593, 0.4819, 0.2812], ["O", 0.0692, 0.5061, 0.8619], ["O", 0.4908, 0.6884, 0.6986], ["O", 0.0037, 0.4477, 0.4789], ["O", 0.0513, 0.9906, 0.5569], ["Sc", 0.1982, 0.2946, 0.7554], ["O", 0.7889, 0.3048, 0.3814], ["O", 0.658, 0.9466, 0.6487], ["O", 0.4513, 0.6993, 0.2393], ["Sc", 0.8764, 0.765, 0.3818], ["O", 0.8015, 0.2028, 0.8571], ["O", 0.5683, 0.8458, 0.33], ["Sc", 0.7384, 0.645, 0.5062], ["Sc", 0.1086, 0.7009, 0.822], ["O", 0.1897, 0.2504, 0.364], ["O", 0.3162, 0.7783, 0.425], ["O", 0.1016, 0.4775, 0.354], ["O", 0.5459, 0.0035, 0.7783], ["Sc", 0.1644, 0.0698, 0.8754], ["Sc", 0.0142, 0.3617, 0.563], ["O", 0.5612, 0.6341, 0.4678], ["Sc", 0.597, 0.1819, 0.7322], ["O", 0.6957, 0.6019, 0.3141], ["Sc", 0.3002, 0.1772, 0.4099], ["O", 0.2871, 0.5381, 0.4545], ["O", 0.9883, 0.4922, 0.6308], ["O", 0.2801, 0.7681, 0.2948], ["O", 0.003, 0.2399, 0.6333], ["O", 0.7762, 0.2007, 0.698], ["O", 0.6434, 0.3111, 0.6481], ["Sc", 0.1357, 0.1762, 0.6069], ["O", 0.0299, 0.7017, 0.426], ["O", 0.1322, 0.256, 0.8699], ["O", 0.3178, 0.778, 0.86], ["O", 0.7452, 0.4517, 0.5072], ["O", 0.7529, 0.7779, 0.5826], ["O", 0.2521, 0.2034, 0.6859], ["O", 0.9527, 0.9657, 0.8847], ["O", 0.1016, 0.2569, 0.5171], ["O", 0.4144, 0.3463, 0.4663], ["Sc", 0.3755, 0.4902, 0.5223], ["Sc", 0.8989, 0.8167, 0.8205], ["O", 0.2472, 0.8509, 0.5209], ["O", 0.9002, 0.1506, 0.3021], ["O", 0.9962, 0.996, 0.6717], ["Sc", 0.6665, 0.1389, 0.6188], ["O", 0.5889, 0.4763, 0.5778], ["Sc", 0.7398, 0.1432, 0.4835], ["Sc", 0.3686, 0.9707, 0.8221], ["Sc", 0.4264, 0.9676, 0.467], ["O", 0.0378, 0.8771, 0.3242], ["Sc", 0.4566, 0.8618, 0.708], ["Lu", 0.0992, 0.3473, 0.4242], ["O", 0.3795, 0.4058, 0.8026], ["O", 0.9948, 0.7782, 0.7501], ["O", 0.3048, 0.7564, 0.6447], ["O", 0.8936, 0.1465, 0.4295], ["Sc", 0.9619, 0.0456, 0.4873], ["Sc", 0.535, 0.302, 0.5183], ["O", 0.5594, 0.4811, 0.7041], ["O", 0.3839, 0.1401, 0.875], ["Sc", 0.8641, 0.4824, 0.4336], ["Sc", 0.4745, 0.8897, 0.2676], ["Sc", 0.5138, 0.5852, 0.7639], ["Sc", 0.3099, 0.5717, 0.6378], ["Sc", 0.5716, 0.1931, 0.3656], ["O", 0.7042, 0.6559, 0.7926], ["Sc", 0.4477, 0.3096, 0.6437], ["O", 0.2095, 0.5408, 0.5595], ["Sc", 0.9839, 0.3652, 0.7], ["O", 0.7956, 0.2751, 0.5585], ["O", 0.9355, 0.69, 0.5515], ["Sc", 0.5441, 0.491, 0.3881], ["Sc", 0.9262, 0.109, 0.8364], ["Sc", 0.1851, 0.6383, 0.4882], ["O", 0.3203, 0.3834, 0.6038], ["O", 0.4772, 0.037, 0.6669], ["O", 0.5968, 0.0827, 0.304], ["O", 0.4783, 0.304, 0.3554], ["O", 0.6731, 0.3547, 0.7903], ["O", 0.7967, 0.0303, 0.5326], ["O", 0.3598, 0.0301, 0.3895], ["O", 0.5313, 0.9924, 0.5502], ["Sc", 0.9438, 0.9884, 0.289], ["Sc", 0.6306, 0.7309, 0.28], ["Lu", 0.4768, 0.7294, 0.4113], ["O", 0.9892, 0.2298, 0.761], ["O", 0.8226, 0.9432, 0.7844], ["O", 0.395, 0.1617, 0.5774], ["Lu", 0.8455, 0.0433, 0.704], ["O", 0.7953, 0.8685, 0.2368], ["Sc", 0.8671, 0.417, 0.832], ["O", 0.8727, 0.8292, 0.4653], ["O", 0.6016, 0.9649, 0.4346], ["O", 0.8959, 0.6092, 0.8441], ["O", 0.1246, 0.093, 0.7914], ["Sc", 0.7408, 0.0375, 0.3584], ["O", 0.1136, 0.4263, 0.2477], ["H", 0.2532, 0.3181, 0.336], ["H", 0.7424, 0.5504, 0.3002], ["H", 0.1098, 0.3909, 0.2092], ["H", 0.9082, 0.5493, 0.2507], ["H", 0.1355, 0.474, 0.8561], ["H", 0.32, 0.7564, 0.9003], ["H", 0.1513, 0.3211, 0.9013], ["H", 0.7072, 0.1341, 0.8443]]}, "definitions": "The barrier for holes is the channel's valence edge less the insulator's, and that for electrons is the insulator's conduction edge less the channel's. By our own rule, the glass's valence edge passes over one filled level for every 20 anions, which in oxides usually puts it 0.2 to 0.7 eV under the highest, and with nitrogen can put it further. Its conduction edge passes over up to as many empty levels that are spread over fewer than ten atoms.", "run_times": ["r²SCAN and HSE06 on the channel in our DFT code, 2 runs (3 to 12 atoms): 22 to 28 s each on 16 vCPUs (AMD EPYC, Intel Xeon).", "melt, quench and vibrations of the glass with PET-MAD, 6 runs (105 atoms): 1,965 to 2,564 s each on 4 vCPUs (AMD EPYC).", "r²SCAN relaxation of the glass in our DFT code, 6 runs (105 atoms): 115 to 315 s each on 16 vCPUs (AMD EPYC).", "levels of the glass in our DFT code, once with HSE06 and twice with dielectric-dependent PBE0, 6 runs (105 atoms): 266 to 938 s each on 16 vCPUs (AMD EPYC, Intel Xeon).", "melt and quench of the film with PET-MAD, 16 runs (132 atoms): 1,989 to 4,510 s each on 4 vCPUs (AMD EPYC).", "relaxation of the sheet on the film with PET-MAD and D3, 16 runs (168 atoms): 335 to 875 s each on 4 vCPUs (AMD EPYC, Intel Xeon).", "r²SCAN+rVV10 relaxation of the stack in our DFT code, 16 runs (168 atoms): 76 to 1,269 s each on 16 vCPUs (AMD EPYC, Intel Xeon)."]}